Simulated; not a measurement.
{"formula": "ZrPt3", "space_group": "Pm-3m", "property": "surface energy and work function", "of": {"face": "(1 1 0)", "terminations": ["ZrPt, with 2 Pt at 1.42 Å beneath it as cut", "2 Pt, with ZrPt at 1.42 Å beneath it as cut"]}, "method": {"name": "r²SCAN on a slab", "program": "dft", "known_error": "In our r²SCAN tests, work functions were 0.2 eV too low on average and up to 0.7 (37 faces of 16 crystals), and five elements' mean surface energies within 21% of measurement; compounds' are untested."}, "notes": ["The surface stress is rough: in our test on one face of a metal, it went from 0.8 to 1.9 N/m with the mesh and the thickness.", "The cut breaks 26.2 Pt–Pt (2.84 Å) and 26.2 Zr–Pt (2.84 Å) bonds per nm², for the two new faces together.", "The slab's two sides differ, so its energy and stress are their means, and any pair of numbers is in the order of the terminations.", "The slab is bare and stoichiometric. A learned potential (PET-OMat) chose its cut and starting positions, from which r²SCAN relaxed it, with its middle held. A reconstruction may have been missed, and no other thickness was tried.", "The values leave out spin–orbit coupling.", "The remaining notes are on the crystal's structure and ground state.", "A real form can lie above another if it is made at high pressure or temperature. DFT can also misrank two forms, as r²SCAN puts rutile above anatase, and hcp Co above bcc."], "caution": "The crystal's structure or ground state is in some doubt; see the notes after the results.", "structure": {"cell": {"a": 4.022}, "sites": [["Zr", "1a", 0, 0, 0], ["Pt", "3c", 0, 0.5, 0.5]], "relaxed_in": "r²SCAN", "starting_structure": "a measured one from the Crystallography Open Database", "slab": {"atoms": 24, "thickness_A": 17.1, "surface_cell": {"a": 4.02, "b": 5.69, "gamma": 90.0}}}, "values": {"mean_surface_energy_J_per_m2": 2.37, "work_function_eV": [2.88, 4.86], "mean_tensile_surface_stress_averaged_over_directions_N_per_m": 0.9, "outer_atoms_move_out_from_slab_middle_A": [{"Zr": -0.15, "Pt": -0.19}, {"Pt": -0.14}]}, "ground_state": {"method": "r²SCAN", "program": "dft", "energy_above_hull_meV_per_atom": 14, "magnetic_order": "none"}, "notes_on_the_results": {"notes": ["Another cut of this face gives 2.29 J/m².", "Another cut of this face gives 2.28 J/m².", "The remaining notes are on the crystal's structure and ground state.", "The crystal lies 14 meV per atom above another structure of this formula, one from the Materials Project in space group P6_3/mmc."]}, "run_times": {"this_property": ["The learned potential PET-OMat, first guess at the structure, which DFT may not use (4 atoms): 8 s on 4 vCPUs (Intel Xeon).", "The learned potential PET-OMat, screening and relaxations of candidate slabs, 3 runs (at most 112 atoms): from 23 s (1 face) to 59 s (8 faces) on 16 vCPUs (AMD EPYC), summing to 1.8 min.", "r²SCAN relaxation in a fixed cell (28 atoms, 49 k-points, cell with vacuum, 5 steps): 96 s on 4 vCPUs (Intel Xeon).", "r²SCAN single point, 2 runs: 32 s (4 atoms, 2,800 k-points) and 40 s (28 atoms, 100 k-points, cell with vacuum) on 4 vCPUs.", "r²SCAN relaxation in a fixed cell, 5 runs (cell with vacuum): from 18 s (16 atoms, 81 k-points, 5 steps) to 56 s (48 atoms, 35 k-points, 6 steps) on 16 vCPUs (AMD EPYC), summing to 3.1 min.", "r²SCAN single point, 5 runs: from 20 s (4 atoms, 3,332 k-points) to 83 s (16 atoms, 196 k-points, cell with vacuum) on 4 vCPUs, summing to 4.1 min.", "r²SCAN single point, 4 runs (cell with vacuum): from 45 s (24 atoms, 140 k-points) to 75 s (48 atoms, 70 k-points) on 16 vCPUs (AMD EPYC), summing to 4.0 min.", "Together these used 2.9 vCPU-hours.", "These runs were for 6 cuts of its faces together."]}}